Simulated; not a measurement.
{"formula": "NaCaRhCl6", "space_group": "P-31c", "property": "Bader charges", "method": {"name": "r²SCAN+rVV10, with Bader's analysis of the density", "program": "our DFT code", "known_error": "In our tests on over 100 crystals, our DFT code's and VASP's mean charges of an element differed by 0.01 e in the median, and by about 0.3 e at most, in perchlorates, where our DFT code's match a calculation with all the electrons."}, "notes": ["A Bader charge is not an oxidation state: in a salt it's usually smaller, and in an alloy it also counts how the atoms share the space.", "Our own script averages the atoms' charges, and gives any maximum of the density on a bond between two like atoms of a non-metal or metalloid to those atoms.", "The remaining notes are on the crystal's structure and ground state.", "In our tests on compounds of Rh, Ir, Pd, Pt or Au with oxygen or a halogen, the gap in r²SCAN+rVV10 was typically 30 to 50% narrower than HSE06's, which may itself be too wide."], "values": {"mean_charges_e": {"Na": 0.89, "Ca": 1.6, "Rh": 1.04, "Cl": -0.59}, "mean_basin_volumes_Å3": {"Na": 9.4, "Ca": 13.1, "Rh": 13.3, "Cl": 30.1}}, "structure": {"cell": {"a": 6.548, "c": 11.671}, "sites": [["Na", "2b", 0, 0, 0], ["Ca", "2c", "1/3", "2/3", 0.25], ["Rh", "2d", "2/3", "1/3", 0.25], ["Cl", "12i", 0.0417, 0.3764, 0.6309]], "relaxed_in": "r²SCAN+rVV10", "starting_structure": "a calculated one from the Alexandria database"}, "ground_state": {"method": "r²SCAN+rVV10", "program": "our DFT code", "energy_above_hull_meV_per_atom": 37, "magnetic_order": "none"}, "run_times": {"this_property": ["Our DFT code, r²SCAN+rVV10 single point with Bader charges (18 atoms, 144 k-points): 13 s on 16 vCPUs (Intel Xeon)."]}}